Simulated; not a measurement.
{"material": "amorphous SiO₂/largely crystalline HfO₂ with an oxide layer of Sn, at 10.9×10¹⁴ cations/cm²", "family": "thinner and thicker dipole layers between amorphous silica and largely crystalline hafnia", "design": {"dopant": "Sn", "codopant": null, "share": 50, "cations": 12}, "added_cations_1e14_per_cm2": {"Sn": 10.88}, "method": "Learned potentials made this structure. NEP89 quenched the two films, and PET-MAD relaxed them, and then, with every mass set to 25 u, melted the middle of the stack at 5000 K, held it at 3200 K for 4.5 ps, cooled it to 1400 K in 9 ps and then to 100 K, and relaxed it. r²SCAN at 500 eV (PAW, Γ point, dipole correction) then relaxed it for up to 12 steps, towards 0.12 eV/Å. Atoms tagged 0 stayed where the potentials put them, and those tagged 2 moved as one body. The undoped stacks' and crystalline oxides' values were calculated beforehand in the DFT code, with the same PAW files. A threshold shift is the vacuum step of a blank, which is the same stack with a layer of HfO₂, less this stack's. The blank's layer has as many cations as this one. What HSE06 adds to the blank is taken from a blank with eight. No cell was tested for whether bonds still join the silica to the hafnia.", "check_against_measurements": "At this dose the method failed its check. With La, Al and Y, mean shifts from the blank were 0.37 V off, where predicting no shift gives 0.29, though the three came out in the measured order. From the stack with no layer, which wasn't the check's zero, they were 0.20 V off. The measured values were interpolated or scaled from other doses, and the other elements and quantities are unchecked at this one. No measured shift was compared for Sn.", "limits": "There is no silicon channel, gate metal or fixed charge, and the layer was put at the interface by hand. The potentials have no explicit long-range electrostatics. PET-MAD's energies favour large dipoles more than r²SCAN's do, so it probably exaggerates differences between layers. The slab's free faces can set its gap. The melt's height is fixed by an assumed volume for each oxide, which the added thickness mostly repeats.", "note": "This is one small glass. Its step scatters from glass to glass by 0.6 to 1.2 V, depending on the layer, so only the mean of many is a prediction. A state's shares are as the DFT code divides it among the atoms, and another division would give other shares.", "zero_of_the_shifts": "The blank only adds HfO₂ to HfO₂, which should shift nothing, yet its vacuum step lies 0.41 ± 0.05 V from that of the stack with no layer, for an unknown cause. So the zero of these shifts is unsure by about that much, and those from the blank were mostly more negative than the measured ones.", "threshold_shift_of_all_cells_V": {"mean": 0.073, "standard_error": 0.07, "cells": 122, "mean_from_the_stack_with_no_layer": 0.473}, "r2SCAN": {"vacuum_step_hafnia_less_silica_eV": -2.8, "slab_gap_eV": 1.428, "highest_filled_state_shares": {"O": 0.95, "Si": 0.04, "Hf": 0.0, "Sn": 0.01}, "lowest_empty_state_shares": {"O": 0.54, "Si": 0.02, "Hf": 0.03, "Sn": 0.41}, "threshold_shift_V": 0.671, "largest_force_left_eV_per_angstrom": 1.518, "dopants": {"Sn": {"effective_coordination_number": 4.74, "oxygen_bond_angstrom": 2.007, "share_of_its_oxygens_on_Si": 0.37, "share_of_its_oxygens_on_Hf": 0.52}}, "Si_O_Si_bridges": 39, "oxygens_on_one_Si": 18, "O_O_bonds": 0}, "structure_from_the_learned_potentials": {"cell_angstrom": [10.5, 10.5, 31.0], "elements": "O Si O O O O O O O O O O O Si Si Si O O Si Si O O O O Si Si O Si Si O Si O Si O O O O Si O Si Si O O O Si O O O O O Si O O O O O O O Si O Si O Si O O Si Si Si Si O O O O Hf O O O Hf O O O Hf O O Hf O O Hf Hf O O Hf O O O O Hf O O O O Hf Hf O Hf O Hf Hf O Hf O O O Hf O O Hf O O Hf O O O Hf Hf O Hf O O O O Hf Hf O O Hf O O O O O Hf O O Sn O O Sn O O O O Sn O O O Sn O Sn Sn O O O O Sn O Sn Sn Sn O O O Sn O Sn O O O O O", "tags": "100110001110111100110010000011100110110001111101011010011110000111001100121121222111221122211111122121222221211212221121221121112212211221112221111111111111111111111111111111111111", "positions_angstrom": [[9.868, 8.241, 13.582], [8.002, 7.991, 6.182], [7.133, 3.147, 7.552], [7.782, 6.581, 9.644], [2.988, 7.247, 10.655], [8.863, 3.274, 5.645], [6.727, 7.056, 5.795], [1.797, 2.548, 8.632], [7.726, 8.147, 15.08], [8.581, 2.344, 13.191], [5.004, 5.535, 10.205], [3.029, 1.208, 6.718], [8.875, 5.869, 13.605], [8.412, 8.927, 13.835], [10.259, 6.665, 13.686], [3.056, 8.594, 11.5], [7.755, 9.486, 5.52], [6.931, 1.698, 5.296], [9.457, 1.089, 13.654], [6.002, 5.997, 18.47], [6.109, 5.636, 7.928], [7.339, 0.576, 7.656], [0.746, 6.196, 12.449], [2.779, 5.827, 8.533], [5.842, 5.8, 6.341], [6.678, 1.872, 8.423], [9.803, 2.257, 8.1], [6.895, 0.259, 6.097], [5.11, 9.274, 9.56], [6.146, 4.276, 14.782], [1.766, 4.92, 12.401], [10.271, 7.116, 8.313], [10.006, 3.238, 6.782], [2.313, 1.139, 12.431], [8.489, 0.721, 11.049], [5.298, 10.439, 6.1], [7.193, 4.348, 11.74], [7.936, 9.754, 10.894], [10.113, 4.796, 7.228], [2.876, 5.554, 6.934], [8.895, 7.682, 8.971], [6.871, 2.336, 9.915], [0.072, 1.588, 14.772], [7.669, 9.042, 12.366], [4.709, 7.893, 14.01], [9.048, 8.811, 10.106], [8.03, 8.326, 7.766], [10.056, 3.201, 10.43], [1.516, 6.285, 6.348], [10.399, 0.322, 12.618], [1.164, 0.329, 11.626], [4.183, 9.732, 8.265], [2.58, 9.507, 19.914], [0.881, 2.665, 6.133], [4.234, 6.1, 6.21], [2.882, 1.229, 17.418], [6.554, 9.862, 10.004], [4.194, 9.538, 10.856], [3.381, 5.813, 10.059], [3.01, 3.944, 6.74], [10.464, 6.344, 6.889], [6.355, 4.455, 5.525], [4.367, 0.51, 7.303], [0.63, 6.448, 15.052], [0.738, 0.868, 10.158], [6.174, 6.343, 9.353], [2.219, 2.569, 7.052], [7.271, 3.165, 5.94], [0.348, 2.242, 9.388], [5.42, 7.754, 9.196], [9.401, 7.14, 5.883], [5.075, 1.674, 8.206], [7.679, 9.232, 17.986], [9.219, 9.984, 25.276], [5.691, 8.977, 20.183], [1.614, 1.366, 19.884], [5.719, 8.52, 23.883], [0.4, 3.087, 20.3], [2.219, 0.743, 23.696], [2.22, 3.268, 23.885], [7.47, 0.777, 25.652], [2.391, 0.389, 21.567], [3.768, 1.948, 22.114], [7.551, 4.59, 21.936], [7.468, 7.402, 24.173], [3.968, 6.028, 25.644], [6.78, 1.249, 19.312], [0.547, 8.302, 20.225], [2.22, 9.985, 25.278], [3.97, 8.836, 25.704], [9.217, 0.738, 23.693], [5.676, 0.222, 21.486], [0.494, 4.58, 21.747], [2.861, 5.318, 17.063], [4.413, 1.048, 20.021], [10.36, 0.768, 17.415], [7.669, 8.333, 20.218], [3.97, 0.778, 25.648], [2.22, 8.518, 23.886], [4.094, 7.084, 21.982], [5.72, 5.994, 23.691], [2.207, 5.648, 21.617], [3.969, 2.153, 24.177], [9.219, 3.263, 23.888], [5.719, 4.737, 25.273], [7.466, 3.588, 25.703], [3.968, 7.404, 24.175], [9.334, 0.427, 21.633], [7.468, 8.836, 25.7], [4.948, 1.123, 17.985], [2.139, 6.976, 20.116], [0.471, 3.585, 25.703], [6.518, 4.524, 18.006], [5.72, 9.986, 25.276], [9.221, 8.515, 23.885], [0.467, 6.026, 25.653], [7.602, 3.057, 20.394], [7.538, 9.816, 21.69], [9.223, 5.987, 23.692], [9.234, 5.738, 21.565], [2.214, 5.992, 23.694], [3.97, 3.587, 25.702], [4.99, 9.77, 17.418], [2.467, 3.523, 17.642], [0.469, 7.398, 24.178], [0.533, 3.316, 18.22], [5.816, 5.642, 21.552], [4.617, 6.231, 19.389], [0.47, 8.834, 25.704], [7.469, 6.029, 25.644], [5.954, 1.826, 16.326], [2.219, 4.736, 25.276], [7.468, 2.15, 24.178], [3.955, 4.632, 21.851], [8.339, 2.258, 17.431], [0.47, 2.15, 24.177], [5.719, 3.27, 23.882], [9.273, 9.687, 19.918], [1.508, 3.354, 15.808], [7.465, 1.849, 21.999], [5.722, 0.744, 23.696], [9.219, 4.735, 25.276], [0.467, 0.775, 25.648], [8.903, 4.071, 15.747], [7.02, 5.352, 13.388], [0.486, 7.087, 22.089], [7.491, 7.173, 22.023], [1.915, 2.315, 14.02], [4.254, 3.096, 18.423], [9.404, 7.133, 20.075], [3.636, 1.989, 14.84], [0.59, 9.797, 21.677], [7.087, 3.552, 16.36], [3.502, 8.32, 13.022], [2.525, 4.764, 10.965], [0.403, 1.893, 22.066], [6.384, 8.731, 16.444], [2.265, 4.033, 19.952], [5.388, 1.246, 14.236], [10.132, 2.716, 16.484], [5.375, 9.264, 14.675], [8.537, 10.473, 14.392], [3.977, 7.23, 15.295], [2.928, 5.08, 13.561], [2.505, 5.954, 15.276], [0.98, 3.581, 12.839], [3.991, 3.088, 20.459], [8.554, 0.494, 18.384], [3.924, 8.039, 20.21], [6.951, 6.396, 19.765], [1.622, 9.294, 11.43], [9.277, 1.706, 20.029], [1.564, 0.072, 18.264], [5.798, 3.861, 20.434], [8.269, 2.736, 11.242], [5.763, 6.893, 13.279], [6.096, 6.963, 17.221], [4.015, 9.781, 22.028], [9.193, 4.249, 20.072], [0.76, 8.803, 18.289]]}, "structure_after_r2SCAN": {"cell_angstrom": [10.5, 10.5, 31.0], "elements": "O Si O O O O O O O O O O O Si Si Si O O Si Si O O O O Si Si O Si Si O Si O Si O O O O Si O Si Si O O O Si O O O O O Si O O O O O O O Si O Si O Si O O Si Si Si Si O O O O Hf O O O Hf O O O Hf O O Hf O O Hf Hf O O Hf O O O O Hf O O O O Hf Hf O Hf O Hf Hf O Hf O O O Hf O O Hf O O Hf O O O Hf Hf O Hf O O O O Hf Hf O O Hf O O O O O Hf O O Sn O O Sn O O O O Sn O O O Sn O Sn Sn O O O O Sn O Sn Sn Sn O O O Sn O Sn O O O O O", "tags": "100110001110111100110010000011100110110001111101011010011110000111001100121121222111221122211111122121222221211212221121221121112212211221112221111111111111111111111111111111111111", "positions_angstrom": [[10.094, 8.071, 13.47], [8.002, 7.991, 6.182], [7.133, 3.147, 7.552], [7.786, 6.613, 9.685], [3.098, 7.034, 10.765], [8.863, 3.274, 5.645], [6.727, 7.056, 5.795], [1.797, 2.548, 8.632], [7.926, 7.778, 14.842], [8.735, 2.249, 13.363], [5.088, 5.432, 10.188], [3.029, 1.208, 6.718], [9.17, 5.66, 13.79], [8.609, 8.685, 13.652], [10.537, 6.508, 13.701], [3.075, 8.438, 11.482], [7.755, 9.486, 5.52], [6.931, 1.698, 5.296], [9.578, 0.893, 13.562], [6.707, 5.412, 18.449], [6.109, 5.636, 7.928], [7.339, 0.576, 7.656], [0.96, 5.983, 12.466], [2.779, 5.827, 8.533], [5.842, 5.8, 6.341], [6.678, 1.872, 8.423], [9.803, 2.257, 8.1], [6.895, 0.259, 6.097], [5.086, 9.221, 9.535], [6.727, 4.3, 14.948], [2.078, 4.795, 12.418], [10.271, 7.116, 8.313], [10.006, 3.238, 6.782], [2.374, 0.882, 12.084], [8.157, 0.569, 11.54], [5.298, 10.439, 6.1], [7.366, 4.245, 11.772], [7.878, 9.629, 10.916], [10.113, 4.796, 7.228], [2.876, 5.554, 6.934], [8.895, 7.682, 8.971], [7.005, 2.223, 9.923], [0.375, 1.23, 14.57], [7.769, 8.67, 12.272], [4.888, 7.774, 13.834], [9.066, 8.885, 10.054], [8.03, 8.326, 7.766], [10.152, 2.891, 10.576], [1.516, 6.285, 6.348], [10.42, 0.181, 12.392], [1.15, 0.079, 11.37], [4.183, 9.732, 8.265], [3.388, 9.051, 19.783], [0.881, 2.665, 6.133], [4.234, 6.1, 6.21], [3.751, 0.747, 17.319], [6.532, 9.781, 10.017], [4.166, 9.43, 10.844], [3.463, 5.666, 10.019], [3.01, 3.944, 6.74], [10.464, 6.344, 6.889], [6.355, 4.455, 5.525], [4.367, 0.51, 7.303], [0.975, 6.474, 15.056], [0.72, 0.612, 9.908], [6.192, 6.324, 9.344], [2.219, 2.569, 7.052], [7.271, 3.165, 5.94], [0.372, 2.114, 9.333], [5.374, 7.699, 9.188], [9.401, 7.14, 5.883], [5.075, 1.674, 8.206], [8.47, 8.693, 17.94], [9.974, 9.414, 25.196], [6.417, 8.486, 19.998], [2.435, 0.882, 19.796], [6.474, 7.95, 23.802], [1.159, 2.579, 20.213], [2.974, 0.173, 23.616], [2.975, 2.698, 23.804], [8.225, 0.207, 25.572], [3.056, -0.151, 21.51], [4.541, 1.348, 22.009], [8.306, 4.057, 21.844], [8.223, 6.832, 24.092], [4.723, 5.458, 25.564], [7.645, 0.903, 19.006], [1.265, 7.778, 20.09], [2.975, 9.415, 25.197], [4.726, 8.266, 25.624], [9.972, 0.167, 23.613], [6.372, -0.329, 21.498], [1.25, 4.026, 21.679], [3.276, 4.902, 16.786], [5.345, 0.598, 19.92], [11.174, 0.293, 17.36], [8.401, 7.801, 20.171], [4.725, 0.208, 25.567], [2.975, 7.948, 23.805], [4.869, 6.534, 21.918], [6.475, 5.424, 23.611], [2.938, 5.12, 21.543], [4.724, 1.583, 24.097], [9.974, 2.693, 23.808], [6.474, 4.167, 25.193], [8.221, 3.017, 25.622], [4.723, 6.834, 24.094], [10.039, -0.083, 21.537], [8.223, 8.266, 25.619], [5.822, 0.853, 17.994], [2.891, 6.497, 20.052], [1.226, 3.014, 25.622], [7.318, 3.997, 17.901], [6.475, 9.416, 25.196], [9.976, 7.945, 23.804], [1.222, 5.456, 25.572], [8.363, 2.581, 20.325], [8.243, 9.285, 21.613], [9.978, 5.417, 23.611], [9.997, 5.213, 21.493], [2.969, 5.422, 23.614], [4.725, 3.017, 25.622], [5.868, 9.672, 16.795], [3.171, 3.114, 17.488], [1.224, 6.828, 24.098], [1.288, 2.819, 18.123], [6.546, 5.093, 21.496], [5.345, 5.636, 19.396], [1.225, 8.264, 25.624], [8.224, 5.458, 25.564], [6.463, 1.677, 16.065], [2.974, 4.166, 25.195], [8.223, 1.58, 24.098], [4.685, 4.071, 21.814], [8.968, 1.501, 16.843], [1.225, 1.58, 24.096], [6.474, 2.7, 23.802], [9.984, 9.198, 19.815], [2.282, 2.493, 15.725], [8.241, 1.299, 21.878], [6.477, 0.174, 23.615], [9.974, 4.165, 25.196], [1.222, 0.205, 25.568], [9.82, 3.814, 15.965], [7.291, 5.31, 13.366], [1.239, 6.533, 21.988], [8.231, 6.633, 21.935], [2.238, 1.906, 13.755], [4.96, 2.699, 18.32], [10.141, 6.633, 20.005], [4.213, 1.622, 14.086], [1.314, 9.246, 21.547], [7.947, 3.293, 16.111], [3.551, 8.224, 13.031], [2.691, 4.558, 10.938], [1.164, 1.32, 21.954], [7.181, 8.155, 16.578], [3.007, 3.546, 19.865], [5.624, 0.526, 14.692], [10.846, 2.193, 16.403], [5.771, 9.17, 14.156], [8.64, 10.221, 14.274], [4.316, 7.286, 15.284], [3.272, 5.152, 13.492], [2.852, 5.956, 15.225], [1.389, 3.464, 13.009], [4.704, 2.582, 20.406], [9.359, 0.016, 18.239], [4.665, 7.524, 20.198], [7.698, 5.871, 19.673], [1.593, 9.029, 11.329], [10.035, 1.209, 19.891], [2.414, -0.406, 18.167], [6.529, 3.325, 20.351], [8.319, 2.578, 11.328], [5.878, 6.705, 13.155], [6.607, 6.431, 17.206], [4.712, 9.192, 21.898], [9.956, 3.745, 19.984], [1.559, 8.336, 18.172]]}, "run_times": ["melt and quench of 2 cells with the learned potential PET-MAD, 64 runs (180 atoms): 2,368 to 6,278 s each on 4 vCPUs (AMD EPYC, Intel Xeon).", "r²SCAN relaxation, 126 runs (180 atoms): 95 to 953 s each on 16 vCPUs (AMD EPYC, Intel Xeon).", "HSE06 single point, 4 runs (180 atoms): 495 to 912 s each on 16 vCPUs (AMD EPYC, Intel Xeon)."]}